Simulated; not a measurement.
{"material": "amorphous Sb₃₄Ge₁₁Se₅₅", "family": "infrared chalcogenide glasses", "design": {"base": "Se", "second": "Sb", "second_percent": 34, "third": "Ge", "third_percent": 11, "fourth": null, "fourth_percent": 0}, "nominal_atomic_percent": {"Ge": 11.0, "Sb": 34.0, "Se": 55.0}, "method": "One cell of this glass, which learned potentials quenched from the melt and DFT then relaxed. One cell's values scatter about the glass's. The melts were cooled under a load, which was chosen to bring six trial glasses near their measured densities. So fast a quench leaves more disorder than a real glass has, and the composition may really crystallise or unmix. VASP then calculated the cells in r²SCAN+rVV10 at one k-point, without spin. A cell counts as relaxed if no force is over 0.15 eV/Å. A learned potential proposes how the ions follow a strain or a field, and directions in which it slides are pinned. That can leave one cell's modulus a fifth too high. The moduli are Voigt's averages, an upper bound. Neighbours are counted within 0.4 Å of the sum of their covalent radii but not across four-membered rings, and their means are over the atoms. The mean bond length averages each kind of bond's median. The formation energy is from the elements' crystals and molecules, whose runs had their own cutoff and k-meshes, with no correction. The electrons' responses are plain r²SCAN's. The spectrum is of independent electrons on a finer mesh, with the empty bands raised by HSE06's shift. Tauc's line is fitted where α is 100,000 to 400,000 per cm. The index is at 1550 nm, from that spectrum alone. The index leaves out the defects' absorption, below the Tauc gap or under 0.25 eV in r²SCAN. A nearly gapless cell's index can be a fifth from the others'.", "check_against_measurements": {"summary": "Against measurements on chalcogenide films and glasses, this method's mean error, and its root-mean-square error in a change, were: density 3% low and 4% (32 cases, and 1 with no value); Young's modulus 14% low and 20% (32 cases); index 7% high and 11% (18 cases); dielectric constant κ 4% high and 24% (8 cases, and 2 with no value); Tauc gap 22% low and 29% (27 cases). Over amorphous materials of all sorts, they were 1% high and 2% for 50 bond lengths, and 1% high and 13% for 53 coordination numbers. Between like materials the Tauc gap did no better than predicting no change. There were too few cases to judge dielectric constant κ. No formation energy or thermal conductivity was compared.", "properties": {"density": {"bar": "met", "least_change_taken_as_resolved": "10%"}, "Young's modulus": {"bar": "missed, with an error in a change of 20%, against a bar of 13% and 44% for predicting no change", "least_change_taken_as_resolved": "22%"}, "refractive index": {"bar": "missed, with an error in a change of 11%, against a bar of 3.5% and 22% for predicting no change", "least_change_taken_as_resolved": "13%"}, "mean bond length": {"bar": "missed, with an error in a change of 2.7% among films, against a bar of 2% and 22% for predicting no change", "least_change_taken_as_resolved": "4%"}, "mean coordination number": {"bar": "missed, with an error in a change of 13% (15% among films), against a bar of 10% and 69% for predicting no change", "least_change_taken_as_resolved": "17%"}}, "failed": {"Tauc gap, between like materials": "an error in a change of 29%, against a bar of 9% and 24% for predicting no change"}}, "atoms_in_the_cell": {"Ge": 11, "Sb": 34, "Se": 55}, "density_g_per_cm3": 4.748, "youngs_modulus_gpa": 17.253, "mean_coordination": 2.56, "mean_bond_length_angstrom": 2.577, "formation_energy_ev_per_atom": -0.139, "static_dielectric_constant": 16.468, "refractive_index": 3.142, "tauc_gap_ev": 1.163, "bulk_modulus_gpa": 13.812, "shear_modulus_gpa": 6.678, "electronic_dielectric_constant": 9.491, "hse06_gap_between_levels_at_gamma_ev": 0.846, "failures": [], "structure_from_the_learned_potential": {"cubic_cell_side_angstrom": 14.626, "positions_angstrom": {"Ge": [[5.589, 5.642, 10.661], [14.104, 9.445, 8.46], [13.377, 4.612, 0.811], [5.982, 5.038, 0.703], [12.139, 11.773, 2.648], [11.117, 12.321, 14.222], [6.302, 1.976, 2.914], [0.861, 4.961, 14.212], [2.958, 11.542, 3.707], [14.461, 7.888, 5.612], [10.531, 0.393, 11.746]], "Sb": [[6.635, 8.084, 12.958], [4.017, 4.982, 4.891], [4.71, 1.378, 11.835], [1.386, 0.389, 10.069], [4.857, 11.768, 12.307], [13.091, 12.973, 9.355], [7.23, 13.499, 9.877], [14.237, 11.078, 13.903], [11.667, 1.651, 1.527], [0.151, 12.62, 5.138], [12.91, 3.248, 11.827], [1.886, 6.486, 10.659], [10.007, 3.411, 3.119], [10.828, 8.729, 6.288], [11.722, 7.897, 0.13], [9.523, 2.285, 8.699], [7.365, 9.827, 6.573], [3.373, 13.959, 13.462], [0.197, 4.383, 4.52], [5.65, 2.903, 7.329], [1.647, 3.733, 8.415], [5.707, 9.011, 3.233], [0.779, 7.408, 13.144], [10.834, 12.822, 6.004], [2.536, 6.282, 2.676], [2.893, 9.217, 10.325], [7.307, 13.347, 4.476], [8.332, 10.409, 12.766], [8.339, 5.886, 7.082], [2.508, 2.626, 4.183], [12.117, 4.762, 6.575], [14.097, 1.781, 5.916], [8.786, 6.203, 12.925], [3.187, 14.553, 1.709]], "Se": [[1.106, 9.725, 6.82], [14.611, 0.261, 3.87], [12.118, 10.742, 8.42], [0.773, 11.567, 2.818], [12.278, 14.567, 7.439], [6.775, 14.47, 12.265], [5.725, 11.684, 5.801], [6.195, 4.348, 3.146], [2.592, 4.218, 1.095], [3.928, 0.127, 9.687], [10.997, 13.817, 3.65], [4.557, 12.363, 2.164], [0.962, 12.96, 8.548], [12.888, 0.625, 11.905], [3.717, 5.28, 12.041], [13.138, 13.171, 0.592], [9.128, 10.226, 4.756], [13.684, 9.268, 1.075], [12.569, 9.284, 4.586], [2.707, 12.875, 5.63], [9.628, 14.106, 13.748], [11.241, 2.538, 5.42], [8.53, 1.305, 2.596], [8.609, 14.087, 6.597], [1.697, 5.54, 6.541], [6.133, 7.907, 10.388], [9.84, 13.796, 9.823], [13.243, 7.315, 7.819], [7.292, 4.404, 11.723], [5.069, 5.262, 8.349], [7.471, 10.927, 10.359], [12.302, 6.244, 2.123], [2.217, 1.706, 6.697], [11.564, 3.592, 14.183], [13.961, 2.729, 2.16], [10.313, 4.911, 8.696], [10.107, 11.058, 1.27], [10.063, 6.354, 5.159], [4.78, 7.24, 1.47], [0.291, 9.735, 10.654], [3.322, 9.247, 4.166], [3.294, 9.726, 12.829], [9.814, 2.598, 11.353], [5.222, 1.322, 0.897], [0.773, 3.123, 12.681], [8.348, 5.755, 0.816], [6.278, 7.692, 5.437], [6.981, 2.049, 9.375], [12.916, 6.765, 12.703], [5.48, 0.678, 4.745], [7.902, 3.517, 6.13], [1.074, 13.786, 12.41], [12.05, 11.03, 12.453], [13.7, 3.412, 8.588], [6.469, 11.459, 14.29]]}}, "structure_relaxed_by_dft": {"cubic_cell_side_angstrom": 14.807, "positions_angstrom": {"Ge": [[5.701, 5.793, 10.764], [14.367, 9.565, 8.885], [13.466, 4.517, 0.752], [6.102, 5.021, 0.679], [11.959, 11.69, 2.717], [11.159, 12.604, 14.413], [6.328, 1.959, 2.798], [0.805, 4.84, 14.378], [2.843, 11.827, 3.584], [14.784, 7.965, 6.116], [10.733, 0.449, 11.81]], "Sb": [[6.619, 8.27, 13.145], [4.207, 4.783, 4.795], [4.609, 1.346, 12.046], [1.4, 0.337, 10.205], [4.715, 12.14, 12.655], [13.217, 13.121, 9.44], [7.302, 13.776, 10.092], [14.321, 11.354, 14.181], [11.761, 1.549, 1.682], [0.17, 12.815, 5.428], [13.125, 3.259, 11.934], [1.946, 6.677, 10.808], [10.031, 3.078, 3.112], [11.016, 8.7, 6.266], [11.961, 7.909, 14.753], [9.611, 2.574, 8.828], [7.424, 9.934, 6.187], [3.073, 14.263, 13.756], [0.007, 4.452, 4.976], [5.88, 3.049, 7.488], [2.112, 3.61, 8.418], [5.802, 9.25, 2.933], [0.887, 7.342, 13.399], [10.811, 12.705, 6.205], [2.665, 6.177, 2.708], [2.961, 9.429, 10.707], [7.737, 13.726, 4.148], [8.228, 10.702, 12.979], [8.62, 5.96, 7.058], [2.447, 2.523, 4.275], [12.664, 4.855, 6.962], [14.248, 1.837, 6.262], [8.813, 6.425, 13.076], [2.794, 0.487, 2.066]], "Se": [[1.238, 9.849, 7.291], [14.754, 0.266, 4.142], [12.364, 10.813, 8.642], [0.553, 11.699, 3.036], [12.283, 14.497, 7.438], [6.783, 14.721, 12.45], [5.995, 11.613, 4.851], [6.438, 4.321, 3.137], [2.552, 4.136, 1.084], [3.973, 0.309, 9.756], [11.076, 13.779, 3.867], [4.246, 13.117, 2.19], [0.895, 13.212, 8.521], [13.093, 0.604, 12.025], [3.788, 5.308, 12.05], [13.114, 13.258, 0.864], [9.427, 9.962, 4.53], [13.845, 9.349, 0.964], [12.998, 9.331, 4.867], [2.775, 12.812, 5.722], [9.766, 14.431, 13.822], [11.727, 2.693, 5.832], [8.446, 1.224, 2.078], [8.575, 14.05, 6.572], [1.919, 5.46, 6.583], [6.093, 8.128, 10.59], [9.94, 13.957, 9.985], [13.51, 7.44, 8.292], [7.353, 4.566, 11.935], [5.449, 5.51, 8.394], [7.311, 11.193, 10.604], [12.542, 6.327, 1.961], [2.529, 1.573, 6.729], [11.75, 3.504, 14.22], [13.925, 2.816, 2.349], [9.903, 5.15, 9.178], [9.965, 11.328, 1.149], [10.569, 6.255, 5.276], [4.782, 7.107, 1.436], [0.353, 9.918, 11.092], [3.248, 9.533, 3.174], [3.379, 9.929, 13.221], [10.006, 2.665, 11.498], [4.919, 1.513, 0.928], [0.799, 2.981, 12.881], [8.358, 6.046, 0.791], [6.149, 7.9, 5.144], [7.096, 2.155, 9.576], [13.235, 6.83, 12.726], [5.837, 0.719, 4.757], [8.135, 3.558, 6.2], [1.408, 13.308, 12.028], [12.187, 11.362, 12.658], [14.375, 3.525, 8.878], [6.429, 11.772, 14.569]]}}, "run_times": ["melt and quench on a learned NEP in LAMMPS, and an anneal on PET-MAD-S 1.6, 6 runs (100 atoms): 1,097 to 1,552 s each on 4 vCPUs (AMD EPYC).", "r²SCAN+rVV10 relaxation in VASP, 6 runs (100 atoms): 1,057 to 2,358 s each on 16 vCPUs (AMD EPYC).", "r²SCAN response to a field in VASP, 4 runs (100 atoms): 2,224 to 4,749 s each on 16 vCPUs (AMD EPYC).", "r²SCAN+rVV10 force constants in VASP, 4 runs (100 atoms): 661 to 896 s each on 16 vCPUs (AMD EPYC, Intel Xeon).", "r²SCAN+rVV10 elastic constants in VASP, 6 runs (100 atoms): 673 to 1,803 s each on 16 vCPUs (AMD EPYC, Intel Xeon).", "HSE06 levels in VASP, 4 runs (100 atoms): 174 to 258 s each on 16 vCPUs (AMD EPYC, Intel Xeon).", "r²SCAN optical spectrum in VASP, 4 runs (100 atoms): 590 to 813 s each on 16 vCPUs (AMD EPYC)."]}